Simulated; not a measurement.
{"formula": "YAlO3", "space_group": "P6_3/mmc", "property": "the band gap in the modified Becke–Johnson potential, a semilocal stand-in for a hybrid", "method": {"name": "the mBJ potential, starting from the crystal as relaxed in r²SCAN", "program": "VASP 6.6.1", "run_in": "mBJ", "in_general": "Tran and Blaha's potential (2009) is made for gaps. It is self-consistent on the ground state's structure and magnetic order, without spin–orbit coupling. In our tests against measured gaps, it erred by 0.2 eV without bias for 29 common s–p semiconductors, where r²SCAN was 0.55 too low. mBJ averaged 0.7 too low for wide-gap insulators, 0.4 for empty d shells and 1.3 for copper(I). Open d shells can be far off. VASP gives the potential and its levels, and our own scripts find the band edges.", "caveats": ["The authors of mBJ fitted its two parameters to the measured band gaps of 23 solids, and this crystal may have been among them.", "This hexagonal YAlO₃ follows an early report. A later study finds that compound to hold carbonate."]}, "structure": {"cell": {"a": 3.456, "c": 11.365}, "sites": [["Y", "2a", 0, 0, 0], ["Al", "2c", "1/3", "2/3", 0.25], ["O", "2b", 0, 0, 0.25], ["O", "4f", "1/3", "2/3", 0.0916]], "relaxed_in": "r²SCAN", "starting_structure": "a calculated one from the Materials Project"}, "values": {"band_gap_in_mBJ_in_eV": 5.79, "excess_of_the_least_direct_gap_over_the_band_gap_in_mBJ_in_eV": 0.31}, "notes_on_the_results": {"notes": ["Band gap in mBJ, by VASP, on the structure that r²SCAN gave: 5.79 eV, indirect, from K to Γ. The least direct gap is 6.10 eV, at Γ.", "The potential's strength c, which follows from the cell's mean of |∇ρ|/ρ, is 1.40. Becke and Johnson's own potential has c = 1.", "Band gap in r²SCAN itself, by our DFT code in the ground state: 4.37 eV, indirect, from K to Γ."]}, "run_times": {"this_calculation": ["VASP, mBJ ground state and band-edge search (10 atoms, 98 k-points): 58 s on 16 vCPUs (Intel Xeon)."]}}